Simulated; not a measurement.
{"formula": "ZnIn2Te4", "space_group": "I-4", "property": "relaxed structure and ground state", "method": {"name": "optB86b-vdW", "program": "VASP 6.6.1", "in_general": "The crystal is relaxed with density functional theory in VASP, a plane-wave PAW code, using optB86b-vdW, a nonlocal van der Waals functional, with spin. DFT starts from a learned potential's guess (PET-MAD or PET-OMat) where that lies near the starting structure, and from the starting structure too where the guess goes far. A few collinear magnetic orders are tried wherever a moment survives, and the relaxation keeps the starting symmetry unless such an order lowers it. All this is at 0 K, for perfectly ordered crystals, without zero-point energy, spin–orbit coupling or a Hubbard U. VASP gives the energies, forces and stresses, and our own optimiser moves the atoms and the cell, with the stress corrected for the finite cutoff.", "caveats": ["Spin–orbit coupling, which is left out, may narrow this gap. In our tests on 257 tellurides, pooled over methods from PBE and r²SCAN to hybrids and G₀W₀, it took 0.2 eV off the gap in the median, and up to 0.6."]}, "structure": {"cell": {"a": 6.174, "c": 12.363}, "sites": [["Zn", "2a", 0, 0, 0], ["In", "2b", 0, 0, 0.5], ["In", "2c", 0, 0.5, 0.25], ["Te", "8g", 0.209, 0.2687, 0.866]], "relaxed_in": "optB86b-vdW", "starting_structure": "a calculated one from the Materials Project", "before_relaxation": {"space_group": "I-4", "cell": {"a": 6.209, "c": 12.495}, "sites": [["Zn", "2a", 0, 0, 0], ["In", "2b", 0, 0, 0.5], ["In", "2c", 0, 0.5, 0.25], ["Te", "8g", 0.2169, 0.2617, 0.8691]]}}, "values": {"volume_Å3_per_atom": 33.66, "density_g_per_cm3": 5.68, "formation_energy_eV_per_atom": -0.329, "band_gap_eV": 0.81, "least_direct_gap_eV": 0.81, "magnetic_order": "none"}, "notes_on_the_results": {"notes": ["Relaxed ZnIn₂Te₄: space group I-4, 7 atoms in the primitive cell, 33.66 Å³ per atom, 5.68 g/cm³", "Neighbours: Zn has 4 Te at 2.68 Å [ZnTe₄ tetrahedron, angles 103 to 113°]. In1 has 4 Te at 2.83 Å [InTe₄ tetrahedron]. In2 has 4 Te at 2.83 Å [InTe₄ tetrahedron, angles 105 to 119°]. Te has 1 Zn at 2.68 Å and 2 In at 2.83 Å.", "Formation energy: −0.329 eV per atom, from hcp Zn (space group P6_3/mmc), tetragonal In (space group I4/mmm) and trigonal Te (space group P3_121).", "Magnetism: no moments survive from a start with parallel spins.", "Band gap (optB86b-vdW): 0.81 eV, direct, at Γ. Spin–orbit coupling, which is left out, may narrow this gap. In our tests on 257 tellurides, pooled over methods from PBE and r²SCAN to hybrids and G₀W₀, it took 0.2 eV off the gap in the median, and up to 0.6."]}, "run_times": {"this_calculation": ["VASP, optB86b-vdW single point, 3 runs (7 atoms): from 36 s (16 k-points, spin-polarised, light settings) to 59 s (128 k-points) on 16 vCPUs, summing to 2.5 min.", "The learned potential PET-OMat, finite-difference Hessian to precondition DFT's relaxation (7 atoms): 12 s on 4 vCPUs (AMD EPYC).", "VASP, optB86b-vdW relaxation (7 atoms, 36 k-points, 4 steps): 1.7 min on 16 vCPUs (Intel Xeon).", "VASP, optB86b-vdW single point with band energies (7 atoms, 5×5×5 k-mesh, bands at 123 k-points): 2.4 min on 16 vCPUs (Intel Xeon).", "Together these used 1.8 vCPU-hours."]}}